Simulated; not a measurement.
{"formula": "ScHf3Fe8", "space_group": "R3m", "property": "magnetocrystalline anisotropy and orbital moments", "method": {"name": "r²SCAN with spin–orbit coupling, in the projected form, by second variation, summed by tetrahedra, without the spins' canting", "program": "dft", "known_error": "On 20 ferromagnetic metals in our tests, given their measured structures and orders, it had the measured easy direction for 16 and the anisotropy constant within a factor of two for 10, but another order can reverse its sign. r²SCAN has no unique form for spins that can tilt. On 60 random magnets with small cells, in the DFT code but with smearing, older PAW data and coarser k-meshes, the spin–orbit part in its multicollinear form, which we trust less, differed from the projected form's by a median of 21%, and had the other sign for 6."}, "notes": ["The anisotropy field is 2K/M, the magnetic hardness is √(K/μ₀M²), and the bound on the energy product is for a coercivity as large as that field.", "With so heavy an element, second variation can be a third off a self-consistent result.", "The anisotropy is for 0 K, and includes the dipolar energy. We haven't tested the orbital moments against measurements.", "An element's sites are numbered as they come in the structure.", "The remaining notes are on the crystal's structure and ground state.", "r²SCAN can give a metal moments that are too large, or that the real one lacks, and can choose the wrong order."], "values": {"anisotropy_constant_MJ_per_m3": 0.89, "anisotropy_energy_meV_per_magnetic_atom": 0.12, "easy_axis": "c", "direction_is_clear_of_the_k_point_error": true, "anisotropy_field_T": 2.3, "magnetic_hardness_parameter": 1.1, "bound_on_the_energy_product_kJ_per_m3": 185, "spin_magnetisation_T": 0.96, "orbital_moments_μB": {"spins along c": {"Sc": -0.005, "Hf1": -0.053, "Hf2": -0.041, "Hf3": -0.033, "Fe1": 0.053, "Fe2": 0.064, "Fe3": 0.042, "Fe4": 0.047}, "spins along a": {"Sc": -0.002, "Hf1": -0.041, "Hf2": -0.047, "Hf3": -0.045, "Fe1": 0.045, "Fe2": 0.041, "Fe3": 0.05, "Fe4": 0.05}}}, "structure": {"cell": {"a": 4.973, "c": 24.357}, "sites": [["Sc", "3a", 0, 0, 0], ["Hf", "3a", 0, 0, 0.1244], ["Hf", "3a", 0, 0, 0.5002], ["Hf", "3a", 0, 0, 0.6258], ["Fe", "3a", 0, 0, 0.3127], ["Fe", "3a", 0, 0, 0.8126], ["Fe", "9b", 0.1663, 0.8337, 0.3963], ["Fe", "9b", 0.1669, 0.8331, 0.8957]], "relaxed_in": "r²SCAN", "starting_structure": "a calculated one from the Alexandria database"}, "ground_state": {"method": "r²SCAN", "program": "dft", "energy_above_hull_meV_per_atom": 0, "magnetic_order": "ferrimagnetic"}, "notes_on_the_results": {"notes": ["Spin–orbit coupling is added to the collinear state by second variation. In r²SCAN the spin moments within atomic spheres are Sc −0.62, Hf1 −0.63, Hf2 −0.61, Hf3 −0.66, Fe1 2.48, Fe2 2.47, Fe3 2.47, Fe4 2.48 μB. The magnetic atoms are taken to be those of Fe1, Fe2, Fe3 and Fe4.", "The easy axis is c. Spins at right angles to it, along a, cost 0.121 meV per magnetic atom more, so K = 0.89 MJ/m³, to within about 0.03 from the k-points and how they are summed.", "In meV per magnetic atom, the energy along a less that along c is made of +0.124 from spin–orbit coupling in second variation with smearing, −0.003 from removing the smearing and +0.000 from the dipolar fields between the atoms (without a sample's shape). Half the change in each element's spin–orbit energy is Sc −0.004, Hf +0.119, Fe +0.000. That splits what two elements cause together equally between them, and would add up to the first part if second order were exact.", "Orbital moments are means over a site's atoms, projected on orthogonalised (Löwdin) atomic orbitals, in second variation, and positive where parallel to the atom's spin.", "The dipolar part is summed over the spin density of the run without spin–orbit coupling. It leaves out each atom's field on itself, taking an atom to be all the points that lie nearest to it.", "In its projected form, r²SCAN sees the spin density only along the direction that is being tested, so a tilt of the spins away from that direction has no exchange field. Symmetry lets the spins cant when they lie along some of these directions. The projected form leaves out the energy of that canting, which can exceed the whole anisotropy, and reverse its sign.", "The finest k-mesh has 6,912 points. The directions' energies are summed on it by tetrahedra, which have no smearing but converge more slowly with the k-mesh. The density, the spin and orbital moments and the elements' shares have a Gaussian smearing of 0.1 eV. The PAW data and the cutoff, of 561 eV, are the defaults of the DFT code."]}, "run_times": {"this_property": ["r²SCAN single point (12 atoms, 256 k-points, spin-polarised): 31 s on 8 vCPUs (Intel Xeon).", "NumPy and SciPy, dipolar sum over the spin density: 4 s on 8 vCPUs (Intel Xeon).", "r²SCAN single point with force-theorem magnetic anisotropy, continued from the converged state, 2 runs (12 atoms, 256 k-points, spin-polarised): 4.8 min (2,048-point k-mesh for the non-self-consistent bands) and 16 min (6,912-point k-mesh for the non-self-consistent bands) on 8 vCPUs (Intel Xeon).", "Together these used 2.9 vCPU-hours."]}}